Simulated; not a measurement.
{"formula": "ErPO4", "space_group": "I4_1/amd", "property": "phonon spectrum", "method": {"name": "harmonic phonons by finite displacements in r²SCAN", "program": "Our DFT code for the forces and phonopy 4.13 for the interpolation, with our own scripts for the force constants and sums", "known_error": "In our tests of r²SCAN on insulators without moments, the highest optical frequency at Γ, without any longitudinal shift, was typically 1.3% from the measured one (91 crystals) and the entropy at 298 K 1.2% (62), with nine in ten within about 6 and 4%, but one soft polar mode was 30% too low."}, "notes": ["The force constants are from frozen waves at 4 distinct wavevectors, on a superlattice that is at least 11 Å across.", "The LO–TO splitting is from Born charges and ε∞ found by perturbation theory in our DFT code with r²SCAN.", "The optical frequencies at Γ are without the shift of the longitudinal modes.", "The sums over the modes are given whether or not the crystal survives to each temperature, and leave out anharmonicity and thermal expansion.", "The sums also lack the part of the 4f electrons that are held in the core.", "An instability between the calculated wavevectors could be missed, as could a weak one to a uniform strain.", "The Debye temperature is that of a Debye spectrum with the same mean frequency, and can lie far from the usual one, which rests on the sound waves.", "The dispersion's lines are in the reciprocal axes of the conventional cell, and run from Γ up to the wave that doubles the primitive cell. A point with * is interpolated, which is least sure for the lowest branches, and can make a real mode imaginary. At ζ = 0 the longitudinal modes have their shift for that direction.", "Wavevectors q are in the reciprocal axes of the conventional cell.", "Our tests of these vibrations against measurement had no crystal with a partly filled 4f shell in the core.", "The remaining notes are on the crystal's structure and ground state.", "Er is calculated as trivalent, with its 4f electrons held in the core, so their moment and levels are left out. Its PAW file is pslibrary's, regenerated with an added f projector that was set by agreement with VASP.", "The gap in r²SCAN is usually too narrow, but the 4f levels that are left out, above all Pr's and Tb's, can really lie inside a wide gap, and make the real one narrower still."], "caution": "The crystal's structure or ground state is in some doubt; see the notes after the results.", "values": {"has_imaginary_modes": false, "highest_frequency_cm-1": 1192, "optical_frequencies_at_gamma_cm-1": [119, 134, 134, 143, 187, 187, 203, 203, 239, 268, 302, 302, 312, 327, 342, 342, 418, 486, 514, 514, 559, 575, 575, 632, 656, 988, 993, 993, 1003, 1024, 1024, 1064, 1066], "highest_longitudinal_frequency_at_gamma_cm-1": 1192, "frequencies_at_zone_boundary_cm-1": {"q = (0, 0, 1)": [61, 61, 120, 120, 149, 149, 199, 199, 217, 217, 220, 220, 287, 287, 308, 308, 322, 322, 363, 363, 512, 512, 527, 527, 581, 581, 651, 651, 984, 984, 990, 990, 1042, 1042, 1111, 1111], "q = (1/2, 0, 1/2)": [83, 121, 122, 128, 157, 161, 176, 188, 198, 204, 213, 239, 287, 302, 302, 313, 330, 345, 351, 391, 494, 518, 521, 547, 553, 567, 661, 680, 987, 988, 1001, 1019, 1020, 1024, 1061, 1168], "q = (1/2, 1/2, 0)": [106, 106, 125, 125, 146, 146, 185, 185, 213, 213, 224, 224, 284, 284, 312, 312, 314, 314, 375, 375, 527, 527, 541, 541, 561, 561, 650, 650, 988, 988, 1007, 1007, 1067, 1067, 1087, 1087]}, "dispersion_cm-1": {"(ζ, 0, 0)": {"ζ = 0": [0, 0, 0, 119, 134, 134, 143, 187, 187, 203, 239, 268, 271, 302, 302, 312, 327, 342, 356, 418, 486, 514, 532, 559, 575, 575, 632, 656, 988, 993, 1003, 1024, 1024, 1064, 1066, 1124], "ζ = 1/2*": [46, 91, 125, 136, 137, 140, 169, 196, 204, 208, 226, 239, 278, 289, 304, 310, 320, 326, 354, 393, 512, 517, 533, 549, 562, 580, 644, 657, 986, 989, 994, 1020, 1032, 1061, 1083, 1117], "ζ = 1": [61, 61, 120, 120, 149, 149, 199, 199, 217, 217, 220, 220, 287, 287, 308, 308, 322, 322, 363, 363, 512, 512, 527, 527, 581, 581, 651, 651, 984, 984, 990, 990, 1042, 1042, 1111, 1111]}, "(ζ, ζ, 0)": {"ζ = 0": [0, 0, 0, 119, 134, 134, 143, 187, 187, 203, 239, 268, 271, 302, 302, 312, 327, 342, 356, 418, 486, 514, 532, 559, 575, 575, 632, 656, 988, 993, 1003, 1024, 1024, 1064, 1066, 1124], "ζ = 1/4*": [68, 76, 90, 128, 130, 147, 150, 196, 198, 202, 231, 255, 272, 296, 303, 306, 330, 334, 349, 405, 503, 525, 540, 548, 560, 574, 640, 655, 985, 997, 997, 1018, 1047, 1066, 1066, 1115], "ζ = 1/2": [106, 106, 125, 125, 146, 146, 185, 185, 213, 213, 224, 224, 284, 284, 312, 312, 314, 314, 375, 375, 527, 527, 541, 541, 561, 561, 650, 650, 988, 988, 1007, 1007, 1067, 1067, 1087, 1087]}, "(0, 0, ζ)": {"ζ = 0": [0, 0, 0, 119, 134, 134, 143, 187, 187, 203, 203, 239, 302, 302, 312, 327, 342, 342, 377, 418, 486, 514, 514, 559, 575, 575, 656, 666, 988, 993, 993, 1003, 1024, 1024, 1066, 1192], "ζ = 1/2*": [80, 80, 117, 117, 150, 161, 174, 181, 181, 210, 210, 247, 292, 302, 302, 312, 338, 351, 351, 400, 492, 517, 517, 525, 565, 565, 663, 679, 993, 994, 999, 999, 1020, 1020, 1052, 1181], "ζ = 1": [61, 61, 120, 120, 149, 149, 199, 199, 217, 217, 220, 220, 287, 287, 308, 308, 322, 322, 363, 363, 512, 512, 527, 527, 581, 581, 651, 651, 984, 984, 990, 990, 1042, 1042, 1111, 1111]}}, "density_of_states": {"bin_width_cm-1": 100, "percent_of_modes": [4, 21, 14, 16, 2, 15, 6, 0, 0, 7, 12, 3]}, "mean_frequency_cm-1": 483, "mean_frequency_by_element_cm-1": {"Er": 148, "P": 656, "O": 523}, "debye_temperature_of_the_mean_frequency_K": 926, "widest_gap_cm-1": 300, "branch_groups": [{"branches": 20, "range_cm-1": [0, 418], "kinetic_energy_percent": {"O": 60, "Er": 30, "P": 10}}, {"branches": 6, "range_cm-1": [486, 581], "kinetic_energy_percent": {"O": 83, "P": 16}}, {"branches": 2, "range_cm-1": [632, 680], "kinetic_energy_percent": {"O": 73, "P": 27}}, {"branches": 8, "range_cm-1": [980, 1192], "kinetic_energy_percent": {"O": 69, "P": 30}}], "zero_point_energy_meV_per_atom": 89.8, "vibrational_free_energy_meV_per_atom": {"50 K": 90, "100 K": 89, "200 K": 81, "298 K": 67, "600 K": -6, "1000 K": -155}, "vibrational_entropy_J_per_K_mol_atoms": {"50 K": 0.9, "100 K": 3.8, "200 K": 10.5, "298 K": 16.3, "600 K": 29.8, "1000 K": 41.4}, "isochoric_heat_capacity_J_per_K_mol_atoms": {"50 K": 2.2, "100 K": 6.7, "200 K": 12.8, "298 K": 16.4, "600 K": 21.6, "1000 K": 23.6}, "isochoric_specific_heat_at_298_K_J_per_g_K": 0.376, "mean_on_site_force_constant_N_per_m": {"Er": 267, "P": 1017, "O": 349}, "rms_displacement_along_one_axis_at_298_K_Å": {"Er": 0.059, "P": 0.058, "O": 0.079}, "rms_displacement_along_one_axis_at_0_K_Å": {"Er": 0.028, "P": 0.037, "O": 0.055}, "rms_displacement_by_axis_at_298_K_Å": {"Er": {"c": 0.051, "perpendicular to c": 0.062}, "P": {"c": 0.049, "perpendicular to c": 0.062}, "O": {"c": 0.068, "perpendicular to c": 0.084}}}, "measured": ["Measured: highest zone-centre phonon 1060 cm⁻¹ (single crystal, 295 K, polarised Raman scattering)."], "structure": {"origin_choice": 2, "cell": {"a": 6.835, "c": 5.971}, "sites": [["Er", "4a", 0, 0.75, 0.125], ["P", "4b", 0, 0.25, 0.375], ["O", "16h", 0, 0.0741, 0.2138]], "relaxed_in": "r²SCAN", "starting_structure": "a measured one from the Crystallography Open Database"}, "ground_state": {"method": "r²SCAN", "program": "our DFT code", "energy_above_hull_meV_per_atom": 0, "magnetic_order_without_4f_moments": "none"}, "notes_on_the_results": {"notes": ["The zone's boundary is listed only where a wave doubles the cell. The softest mode there has 76% of its kinetic energy on Er and 16% on O, and moves the atoms mostly perpendicular to c. Er moves furthest.", "The remaining notes are on the crystal's structure and ground state.", "Learned potentials relaxed some other structures of this formula and put them higher, and DFT didn't calculate them, so one may still be lower."]}, "run_times": {"this_property": ["Our DFT code, r²SCAN single point, 28 runs: from 9 s (12 atoms, 4×4×4 k-mesh) to 44 s (24 atoms, 32 k-points) on 4 vCPUs (Intel Xeon), summing to 15 min.", "Our DFT code, r²SCAN DFPT permittivity and Born charges with their ground state (12 atoms, 4×4×4 k-mesh): 77 s on 4 vCPUs (Intel Xeon).", "phonopy, phonon spectrum and thermal properties from given force constants (12 atoms): 4 s on 4 vCPUs (AMD EPYC).", "phonopy, phonon density of states from given force constants (12 atoms): 3 s on 4 vCPUs (AMD EPYC).", "phonopy, phonon dispersion from given force constants (12 atoms): 1 s on 4 vCPUs (AMD EPYC).", "Together these used 66 vCPU-minutes."]}}